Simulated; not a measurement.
{"formula": "KCr3Se3", "space_group": "P6_3/m", "property": "magnetic ground state among collinear orders", "method": {"name": "r²SCAN", "program": "dft", "known_error": "On insulators without a U in our tests, it told rightly whether a magnet has a net moment or is an antiferromagnet in 124 of 135, missed measured ordered moments by 0.4 μB on average, and gave an order to 9 of 22 that really have none. Its competing phases and elements may have used any of our builds. Put on one zero, their energies agreed within 0.13 meV per atom in nine of ten, but about one magnetic run in fifty ended in another state."}, "notes": ["The moments are spins alone, and a site's is that within a sphere whose radius is about 0.4 of its atom's shortest bond.", "r²SCAN puts the magnetic metals Cr, Fe and Co too low in energy beside many of their compounds, so this crystal's energy above the hull may be too high."], "caution": "Some of these results are doubtful; see the notes after them.", "structure": {"cell": {"a": 9.083, "c": 4.52}, "sites": [["K", "2c", "1/3", "2/3", 0.25], ["Cr", "6h", 0.0365, 0.2063, 0.25], ["Se", "6h", 0.3487, 0.2866, 0.25]], "relaxed_in": "r²SCAN", "starting_structure": "a guess, made by putting other elements into another crystal's structure, and relaxing or resizing it with learned potentials"}, "values": {"magnetic_order": "antiferromagnetic", "kind_of_order_is_decided_in_this_method": true, "net_moment_μB_per_formula_unit": 0.0, "site_moments_μB": {"Cr": [3.24, -3.24]}, "list_of_orders": [{"order": "the ground state's order (spins opposed in all of the Cr–Cr pairs at 2.83 Å and all at 6.22 Å)", "energy_meV_per_magnetic_atom": -338}, {"order": "spins opposed in all of the Cr–Cr pairs at 2.83 Å and 1/3 at 6.22 Å", "energy_meV_per_magnetic_atom": -337}, {"order": "spins opposed in 2/3 of the Cr–Cr pairs at 2.83 Å and none at 6.22 Å", "energy_meV_per_magnetic_atom": -323}, {"order": "spins opposed in 1/3 of the Cr–Cr pairs at 2.83 Å and all at 6.22 Å", "energy_meV_per_magnetic_atom": -154}, {"order": "parallel spins", "energy_meV_per_magnetic_atom": 0}]}, "ground_state": {"method": "r²SCAN", "program": "dft", "energy_above_hull_meV_per_atom": 8}, "notes_on_the_results": {"notes": ["By their coarse meshes of k-points, the list's energies can be several meV off.", "Spins are opposed in all of the Cr–Cr pairs at 2.85 Å and in none at 3.00 Å. The spins form alternating (001) layers, 2.3 Å apart.", "This is the lowest state found from 33 collinear starts. The list's distances and energies, per Cr, are from rougher runs with fewer k-points, on one structure close to the final one. With the two compared states relaxed and with the full k-points, this state lies 298 meV per Cr below parallel spins. The list leaves out further states, from −98 up. In the list, the states at −323, −154 and 0 are metals.", "Parallel spins stay a metal, where this order has a gap. They may have missed a filling of the orbitals that would give them one too, so the difference between the two may not be a coupling of the spins.", "Parallel spins gain 113 meV per Cr over the state without moments, to which they first led, when they are relaxed from the opposed order's symmetrised structure and larger moments. That shifts atoms by up to 0.39 Å, and the gain includes any tilts or other moves that come with it. The comparison of the orders is with that state.", "Without a U, the gap in r²SCAN of a compound with moments on an open d shell can be several times too narrow."]}}